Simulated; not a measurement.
{"formula": "Cs6HI3Cl2", "space_group": "C2/m", "property": "Bader charges", "method": {"name": "r²SCAN+rVV10, with Bader's analysis of the density", "program": "our DFT code", "known_error": "In our tests on over 100 crystals, our DFT code's and VASP's mean charges of an element differed by 0.01 e in the median, and by about 0.3 e at most, in perchlorates, where our DFT code's match a calculation with all the electrons."}, "notes": ["A Bader charge is not an oxidation state: in a salt it's usually smaller, and in an alloy it also counts how the atoms share the space.", "Our own script averages the atoms' charges, and gives any maximum of the density on a bond between two like atoms of a non-metal or metalloid to those atoms.", "The values leave out spin–orbit coupling.", "The remaining notes are on the crystal's structure and ground state.", "The gap in r²SCAN+rVV10 is typically 20 to 30% too narrow, by our tests."], "structure": {"cell": {"a": 8.808, "b": 15.23, "c": 8.85, "beta": 109.4}, "sites": [["Cs", "4i", 0.2492, 0, 0.7827], ["Cs", "8j", 0.2303, 0.1604, 0.2107], ["H", "2a", 0, 0, 0], ["I", "2d", 0, 0.5, 0.5], ["I", "4h", 0, 0.1728, 0.5], ["Cl", "4g", 0, 0.3347, 0]], "relaxed_in": "r²SCAN+rVV10", "starting_structure": "a calculated one from the Alexandria database"}, "values": {"mean_charges_e": {"Cs": 0.82, "H": -0.78, "I": -0.81, "Cl": -0.86}, "mean_basin_volumes_Å3": {"Cs": 41.8, "H": 25.3, "I": 61.9, "Cl": 40.2}}, "ground_state": {"method": "r²SCAN+rVV10", "program": "our DFT code", "energy_above_hull_meV_per_atom": 53, "magnetic_order": "none"}, "notes_on_the_results": {"notes": ["The basins leave out 3% of the cell, where the density is under 0.001 electrons per bohr³."]}, "run_times": {"this_property": ["Our DFT code, r²SCAN+rVV10 single point with Bader charges (12 atoms, 84 k-points): 18 s on 16 vCPUs (Intel Xeon)."]}}